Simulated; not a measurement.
{"film": "amorphous Hf₂Si₂O₅N₂", "gas": "NH₃", "bond": "Hf–N", "reaction": "Hf–N + NH₃ → Hf–NH₂ + H–N", "method": "Plane-wave PAW DFT in VASP 6.6.1, at Γ, in fixed periodic cells with one molecule and no spin. The learned potential PET-MAD, with D3(BJ), proposed paths from each bond's roomiest sides, chose the bonds that DFT repeats, and chose the optimiser's steps. r²SCAN+rVV10 converged every minimum and saddle on its own forces at 400 eV, and relaxed down both sides of each saddle. Vibrations, and the energies that an outcome or a doubt quotes, are also at those settings. The other energies are single points at those structures, at 600 eV and with harder PAW datasets for most non-metals, in r²SCAN+rVV10, r²SCAN, rev-vdW-DF2 and PBE0-D3(BJ), of which the last three may prefer other structures. The top and the products were also tried as a triplet and with opposed spins, in r²SCAN+rVV10.", "cells": "The film is modelled by 6 periodic cells, with no surface, which were chosen from 12 for a low energy, a wide gap and few dangling bonds. First the learned potential PET-MAD-S 1.6 quenched them from the melt at a median of about 70 K/ps, with springs to keep hot anions from pairing. r²SCAN, in an earlier build of our DFT code, then aged each by keeping whichever of over 100 local disturbances lowered it, and r²SCAN+rVV10 relaxed it to zero stress. This record uses 3 of them, with their atoms relaxed again in VASP.", "atoms_in_a_cell": {"Hf": 20, "N": 20, "O": 50, "Si": 20}, "check_against_measurements": "These reactions missed our check against the literature, which is thin, and covers only H₂O and H₂ at Si–O, Ge–O, Si–Si and Si–N. With zero-point energies, r²SCAN+rVV10's lowest energies of reaction were 0.5 to 1.6 eV under four measured enthalpies, in silica, a sodium silicate and amorphous silicon, with one sign right. That mean error of 1.1 eV, or 530% of their size, misses both our first mark of 35% and the looser 0.3 eV that replaced it. Looking afterwards, we found each measured value between our lowest and typical ones, so these quickly made cells' most strained bonds are probably weaker than those that such measurements see. Only two of three measured orders were right, as H₂ came out harder to free from silicon than from its nitride. Two barriers met their mark of 25% on average, which says little: H₂'s release from silicon was 36% too high, and SiO₂'s typical barrier for H₂O matched a value that a model only extrapolates from the growth of cracks.", "known_errors": "In 14 such reactions of small molecules, all four functionals put the top too low against CCSD(T), by 0.16 to 0.23 eV on average (12 to 18%). So their agreement doesn't bound the error, and a rate may be 10³ to 10⁴ times too high at 25 °C, though tunnelling would raise the true one. Their energies of reaction were 0.03 to 0.05 eV off (4 to 8%). At 26 bonds in films, none of them a sulphide or selenide, our second DFT code agreed in r²SCAN+rVV10 to about 0.01 eV (1 to 2%). So did a 2×2×2 mesh, but for In₂O₃ and silicon's Si–Si, where it was 0.05 to 0.08 eV higher (3 to 13%). The search can miss the molecule's lowest pose near a bond, which leaves a barrier too low. The rest is by the learned potential. In a cell twice as wide, tops moved by 0.05 eV on average (3%) and products by 0.08 eV (13%), mostly down. The choice of random bonds leaves a typical value unsure by about 0.2 eV (11% of a top, and 27% of an energy of reaction), and a lowest value depends on these cells' few most strained bonds. The search is less sure in a film with a metal. In three of six such cases, twice the effort found a top or products 0.3 to 0.4 eV lower (about half the lowest values' mean size). It moved medians by up to 0.4 eV (45% of their mean size) for H₂O, and by up to 1.9 eV (160%) for HBr in Al₂O₃, so a large molecule's typical values in a dense film mean little.", "definitions": "The molecule H–Y splits across one of the film's bonds M–X, to give M–Y and X–H. Here M is Hf, X is N, and Y is the molecule's N. At a metal, Y usually ends among several cations, of which M is only one and needn't be the nearest, so a film's different bonds can give much the same products. Energies over the free gas include the strain of making room in a cell of fixed volume, which a surface would spare, and which can outweigh the bonds' own energies in a dense film or for a large molecule. The molecule reacts alone, inside the film. A second molecule, a surface, a charge or a radical can lower the barrier greatly. Other reactions, as where H goes to an atom that isn't bonded to M, weren't searched, and may be easier or end lower. These products too may lie lower once they have moved further apart. The top is the path's highest saddle, and the barrier counts from the lowest minimum found before it, which is usually the intact molecule near the bond or bound to M. Its way through the film to that minimum isn't included, and may be the slower step. The potential also proposed other forms of the molecule and of the products near the path's two ends, and the ways between those and the path weren't followed. The energy of reaction is that of the products' lowest form found. Where the film relaxed lower once the gas was taken away, energies count from that. Rates are for one bond, by harmonic transition-state theory, with no tunnelling or back reaction. Only the molecule, M, X and X's own H vibrate, none more softly than 60 cm⁻¹. A prefactor goes with the barrier as given, and so holds the zero-point term. The rate at 1 bar is the rate once there times the chance that a molecule is there, in equilibrium with an ideal gas, and free energies have each gas at 1 bar. The film needn't last at these temperatures.", "search": "The cells have 112 such bonds. The potential searched 24 at random, and 24 more whose tops or products were their cell's lowest in a quicker look at the rest. At the random ones it found a saddle at 20, the molecule splitting at another bond first at 2 and products that didn't last at 2. Those counts aren't DFT's. At each bond with a barrier the potential then tried eight more poses of the intact molecule, and any in which the film had moved far or settled was passed over. DFT relaxed the lowest if it looked likely to add at least 0.08 eV and a tenth to the barrier, beyond any lasting change of the film at the path's start. ", "summary_eV": {"the lowest top over the free gas": {"r²SCAN+rVV10": -0.31, "r²SCAN": 0.02, "rev-vdW-DF2": -0.1, "PBE0-D3(BJ)": -0.28, "note": "M and X stay bonded. The path's own end is only 0.03 eV under its top, so the way on to the products' lowest form may pass higher."}, "the barrier at the bond with the lowest top": {"r²SCAN+rVV10": 1.17, "r²SCAN": 1.17, "rev-vdW-DF2": 1.15, "PBE0-D3(BJ)": 1.17, "note": "M and X stay bonded. The path's own end is only 0.03 eV under its top, so the way on to the products' lowest form may pass higher."}, "the lowest energy of reaction": {"r²SCAN+rVV10": -1.53, "r²SCAN": -1.2, "rev-vdW-DF2": -1.32, "PBE0-D3(BJ)": -1.55, "note": "M and X stay bonded."}, "a typical top over the free gas": {"r²SCAN+rVV10": 1.79, "r²SCAN": 2.11, "rev-vdW-DF2": 2.04, "PBE0-D3(BJ)": 1.72, "note": "It's over 3 bonds. M and X stay bonded at 1 of them. A doubt at one of them: The path's own end is only 0.08 eV under its top, so the way on to the products' lowest form may pass higher. A doubt at one of them: With the gas taken from the path's start, the film relaxes to a form 0.94 eV over its first, so energies over the bare film may be too high by as much, and the barrier off by as much."}, "a typical barrier": {"note": "None is given at a metal, where it would mostly measure dragging a bound molecule from another cation to a crowded bond."}, "a typical energy of reaction": {"r²SCAN+rVV10": 0.37, "r²SCAN": 0.7, "rev-vdW-DF2": 0.64, "PBE0-D3(BJ)": 0.29, "note": "It's over 3 bonds. M and X stay bonded at 1 of them. A doubt at one of them: With the gas taken from the path's start, the film relaxes to a form 0.94 eV over its first, so energies over the bare film may be too high by as much, and the barrier off by as much."}}, "methods_agree_on": {"the sign of the lowest energy of reaction": true, "the sign of a typical energy of reaction": true, "the order of the bonds' tops": true, "the order of their energies of reaction": false}, "bonds": [{"cell": 1, "atoms_M_and_X": [20, 36], "chosen_for": "being typical", "outcome": "The path has one saddle. The barrier counts from another minimum of the molecule's, which lies 0.87 eV under the path's start. The molecule rests on another atom than M, and the barrier includes its move from there, where it may split more easily. The products' lowest form is 1.35 eV under the path's own end. M and X stay bonded in the products.", "over_the_free_gas_and_the_bare_film_eV": {"before the top": {"r²SCAN+rVV10": 0.28, "r²SCAN": 0.61, "rev-vdW-DF2": 0.48, "PBE0-D3(BJ)": 0.23}, "top": {"r²SCAN+rVV10": 1.68, "r²SCAN": 2.02, "rev-vdW-DF2": 1.87, "PBE0-D3(BJ)": 1.66}, "products": {"r²SCAN+rVV10": 0.26, "r²SCAN": 0.61, "rev-vdW-DF2": 0.44, "PBE0-D3(BJ)": 0.22}}, "barrier_eV": {"r²SCAN+rVV10": 1.41, "r²SCAN": 1.41, "rev-vdW-DF2": 1.39, "PBE0-D3(BJ)": 1.43}, "r²SCAN+rVV10": {"zero-point_energies_to_add_eV": {"before the top": 0.17, "top": 0.04, "products": 0.15}, "top's_imaginary_wavenumber_with_the_rest_of_the_film_held_per_cm": 507, "bare_film": {"M's_neighbours_Å": "O 2.00, N 2.00, O 2.05, O 2.10, O 2.23, O 2.46", "X's_neighbours_Å": "Si 1.69, Si 1.69, Hf 2.00", "angles_at_X_from_M_degrees": [100, 139], "distances_Å": {"M–X": 2.0}, "Bader_charges": {"M": 2.53, "X": -2.1}, "gap_at_Γ_eV": {"r²SCAN+rVV10": 3.65, "PBE0-D3(BJ)": 5.32}}, "before the top": {"distances_Å": {"M–X": 2.03, "M–Y": 4.32, "Y–H": 1.04, "X–H": 2.66}, "Bader_charges": {"M": 2.53, "X": -2.11, "Y": -1.32, "H": 0.49}, "Y's_neighbours_Å": "H 1.01, H 1.02, H 1.04, Hf 2.19", "other_bonds_changed": {"made": {"Hf–N(Y)": 1}, "parted": {"Hf–O": 1}}, "gap_at_Γ_eV": {"r²SCAN+rVV10": 3.58, "PBE0-D3(BJ)": 5.26}}, "top": {"distances_Å": {"M–X": 2.14, "M–Y": 2.35, "Y–H": 1.3, "X–H": 1.23}, "Bader_charges": {"M": 2.56, "X": -2.04, "Y": -1.38, "H": 0.46}, "other_bonds_changed": {"made": {"Hf–N(Y)": 1}}, "gap_at_Γ_eV": {"r²SCAN+rVV10": 3.59, "PBE0-D3(BJ)": 5.25}}, "products": {"distances_Å": {"M–X": 2.21, "M–Y": 2.15, "Y–H": 3.64, "X–H": 1.04}, "Bader_charges": {"M": 2.56, "X": -1.92, "Y": -1.4, "H": 0.46}, "Y's_neighbours_Å": "H 1.02, H 1.02, Hf 2.15, Hf 2.27", "other_bonds_changed": {"made": {"Hf–N(Y)": 1}}, "gap_at_Γ_eV": {"r²SCAN+rVV10": 3.57, "PBE0-D3(BJ)": 5.24}}, "atoms_about_M_at_the_top_Å": "Hf(M) 0.00 0.00 0.00; O 0.07 1.06 1.69; H(H) -1.92 0.49 -0.53; O 1.93 0.70 -0.12; O -0.68 -1.80 0.79; N(X) -1.38 1.58 -0.44; O 0.32 0.73 -2.10; N(Y) -2.08 -0.77 -0.79; O 1.33 -1.14 2.03; O 0.41 -2.12 -1.70; H -2.65 -0.97 0.02; Si -1.14 1.60 -2.15; Si -0.12 -1.88 2.30; H -2.67 -0.43 -1.55; Si -2.70 2.33 0.33; Hf -1.59 -3.00 -1.14; N -2.38 0.87 -3.01; O -2.35 2.64 1.95; O -3.89 1.23 0.35; N -1.12 3.13 -2.84; O -2.64 -2.22 -2.85; O -3.66 -2.75 -0.43; O -2.82 3.70 -0.52", "rates": {"25 °C": {"log10_prefactor_per_s": 14.8, "log10_rate_once_there_per_s": -9.0, "log10_rate_at_1_bar_per_s": -24.4, "its_range_over_the_methods": [-30.2, -24.0], "free_energy_of_reaction_eV": 0.88}, "400 °C": {"log10_prefactor_per_s": 13.7, "log10_rate_once_there_per_s": 3.2, "log10_rate_at_1_bar_per_s": -8.6, "its_range_over_the_methods": [-11.2, -8.5], "free_energy_of_reaction_eV": 1.57}, "900 °C": {"log10_prefactor_per_s": 13.4, "log10_rate_once_there_per_s": 7.4, "log10_rate_at_1_bar_per_s": -3.1, "its_range_over_the_methods": [-4.5, -3.0], "free_energy_of_reaction_eV": 2.44}}}, "doubts": ["Some of these results are doubtful; see the notes after them."], "notes_on_the_results": {"doubts": ["The path's own end is only 0.08 eV under its top, so the way on to the products' lowest form may pass higher."]}}, {"cell": 2, "atoms_M_and_X": [18, 33], "chosen_for": "a low top", "outcome": "The path has one saddle. The barrier counts from another minimum of the molecule's, which lies 0.27 eV under the path's start. The products' lowest form is 0.10 eV under the path's own end. M and X stay bonded in the products.", "over_the_free_gas_and_the_bare_film_eV": {"before the top": {"r²SCAN+rVV10": -1.48, "r²SCAN": -1.14, "rev-vdW-DF2": -1.25, "PBE0-D3(BJ)": -1.45}, "top": {"r²SCAN+rVV10": -0.01, "r²SCAN": 0.33, "rev-vdW-DF2": 0.17, "PBE0-D3(BJ)": 0.06}, "products": {"r²SCAN+rVV10": -0.72, "r²SCAN": -0.39, "rev-vdW-DF2": -0.41, "PBE0-D3(BJ)": -0.69}}, "barrier_eV": {"r²SCAN+rVV10": 1.46, "r²SCAN": 1.47, "rev-vdW-DF2": 1.42, "PBE0-D3(BJ)": 1.52}, "r²SCAN+rVV10": {"zero-point_energies_to_add_eV": {"before the top": 0.13, "top": -0.03, "products": 0.08}, "top's_imaginary_wavenumber_with_the_rest_of_the_film_held_per_cm": 1458, "bare_film": {"M's_neighbours_Å": "O 2.02, O 2.05, N 2.06, N 2.10, O 2.14", "X's_neighbours_Å": "Hf 2.06, Hf 2.17, Hf 2.20, Hf 2.22", "angles_at_X_from_M_degrees": [94, 103, 136], "distances_Å": {"M–X": 2.06}, "Bader_charges": {"M": 2.48, "X": -1.71}, "gap_at_Γ_eV": {"r²SCAN+rVV10": 3.14, "PBE0-D3(BJ)": 4.85}}, "before the top": {"distances_Å": {"M–X": 2.07, "M–Y": 2.29, "Y–H": 1.03, "X–H": 2.94}, "Bader_charges": {"M": 2.56, "X": -1.7, "Y": -1.32, "H": 0.44}, "Y's_neighbours_Å": "H 1.03, H 1.03, H 1.03, Hf 2.29", "gap_at_Γ_eV": {"r²SCAN+rVV10": 3.26, "PBE0-D3(BJ)": 4.95}}, "top": {"distances_Å": {"M–X": 2.18, "M–Y": 2.33, "Y–H": 1.41, "X–H": 1.37}, "Bader_charges": {"M": 2.55, "X": -1.66, "Y": -1.41, "H": 0.38}, "other_bonds_changed": {"made": {"Hf–N(Y)": 1}}, "gap_at_Γ_eV": {"r²SCAN+rVV10": 3.35, "PBE0-D3(BJ)": 5.06}}, "products": {"distances_Å": {"M–X": 2.31, "M–Y": 2.21, "Y–H": 2.98, "X–H": 1.04}, "Bader_charges": {"M": 2.58, "X": -1.68, "Y": -1.46, "H": 0.42}, "Y's_neighbours_Å": "H 1.02, H 1.03, Hf 2.21, Hf 2.28", "other_bonds_changed": {"made": {"Hf–N(Y)": 1, "Hf–O": 1}, "parted": {"Hf–O": 2}}, "gap_at_Γ_eV": {"r²SCAN+rVV10": 3.38, "PBE0-D3(BJ)": 5.09}}, "atoms_about_M_at_the_top_Å": "Hf(M) 0.00 0.00 0.00; O 1.21 1.53 -0.21; H(H) -1.68 0.33 -1.04; O -1.14 0.34 1.67; O 0.61 -1.46 -1.46; N 0.66 -1.73 1.14; N(X) -1.93 -0.89 -0.48; N(Y) -1.01 1.50 -1.47; H -1.32 2.29 -0.89; Hf -1.92 -1.93 1.67; H -1.57 1.56 -2.32; O -1.12 -0.75 -3.12; Hf -1.32 -2.59 -1.82; Hf 1.18 2.42 -2.39; Hf -3.96 -0.66 -1.24; O -3.88 -2.31 0.66; O -3.27 -2.38 -2.32; N -3.67 0.23 -3.02", "rates": {"25 °C": {"log10_prefactor_per_s": 15.3, "log10_rate_once_there_per_s": -9.4, "log10_rate_at_1_bar_per_s": -9.4, "its_range_over_the_methods": [-10.4, -8.7], "free_energy_of_reaction_eV": -0.19}, "400 °C": {"log10_prefactor_per_s": 13.9, "log10_rate_once_there_per_s": 3.0, "log10_rate_at_1_bar_per_s": 3.0, "its_range_over_the_methods": [2.4, 3.2], "free_energy_of_reaction_eV": 0.44}, "900 °C": {"log10_prefactor_per_s": 13.6, "log10_rate_once_there_per_s": 7.3, "log10_rate_at_1_bar_per_s": 5.2, "its_range_over_the_methods": [3.7, 5.2], "free_energy_of_reaction_eV": 1.23}}}}, {"cell": 2, "atoms_M_and_X": [20, 25], "chosen_for": "a low top and low products", "outcome": "The path has one saddle. The molecule rests on another atom than M, and the barrier includes its move from there, where it may split more easily. With the rest of the film held, the reacting atoms have no unstable vibration at the top, so their softest stands in for it, and any rate is rougher. The products' lowest form is 1.20 eV under the path's own end. M and X stay bonded in the products.", "over_the_free_gas_and_the_bare_film_eV": {"before the top": {"r²SCAN+rVV10": -1.48, "r²SCAN": -1.14, "rev-vdW-DF2": -1.25, "PBE0-D3(BJ)": -1.45}, "top": {"r²SCAN+rVV10": -0.31, "r²SCAN": 0.02, "rev-vdW-DF2": -0.1, "PBE0-D3(BJ)": -0.28}, "products": {"r²SCAN+rVV10": -1.53, "r²SCAN": -1.2, "rev-vdW-DF2": -1.32, "PBE0-D3(BJ)": -1.55}}, "barrier_eV": {"r²SCAN+rVV10": 1.17, "r²SCAN": 1.17, "rev-vdW-DF2": 1.15, "PBE0-D3(BJ)": 1.17}, "r²SCAN+rVV10": {"zero-point_energies_to_add_eV": {"before the top": 0.13, "top": 0.05, "products": 0.11}, "bare_film": {"M's_neighbours_Å": "O 2.00, N 2.01, O 2.12, O 2.14, N 2.20, O 2.56", "X's_neighbours_Å": "Si 1.71, Si 1.74, Hf 2.01", "angles_at_X_from_M_degrees": [121, 138], "distances_Å": {"M–X": 2.01}, "Bader_charges": {"M": 2.55, "X": -2.1}, "gap_at_Γ_eV": {"r²SCAN+rVV10": 3.14, "PBE0-D3(BJ)": 4.85}}, "before the top": {"distances_Å": {"M–X": 2.02, "M–Y": 3.29, "Y–H": 1.03, "X–H": 2.78}, "Bader_charges": {"M": 2.54, "X": -2.1, "Y": -1.32, "H": 0.44}, "Y's_neighbours_Å": "H 1.03, H 1.03, H 1.03, Hf 2.29", "other_bonds_changed": {"made": {"Hf–N(Y)": 1}}, "gap_at_Γ_eV": {"r²SCAN+rVV10": 3.26, "PBE0-D3(BJ)": 4.95}}, "top": {"distances_Å": {"M–X": 2.16, "M–Y": 2.75, "Y–H": 1.65, "X–H": 1.12}, "Bader_charges": {"M": 2.6, "X": -1.97, "Y": -1.4, "H": 0.44}, "other_bonds_changed": {"made": {"Hf–N(Y)": 1}}, "gap_at_Γ_eV": {"r²SCAN+rVV10": 3.47, "PBE0-D3(BJ)": 5.18}}, "products": {"distances_Å": {"M–X": 2.24, "M–Y": 2.27, "Y–H": 3.84, "X–H": 1.03}, "Bader_charges": {"M": 2.62, "X": -1.95, "Y": -1.42, "H": 0.45}, "Y's_neighbours_Å": "H 1.02, H 1.02, Hf 2.19, Hf 2.27", "other_bonds_changed": {"made": {"Hf–N(Y)": 1}, "parted": {"Hf–O": 1}}, "gap_at_Γ_eV": {"r²SCAN+rVV10": 3.6, "PBE0-D3(BJ)": 5.31}}, "atoms_about_M_at_the_top_Å": "Hf(M) 0.00 0.00 0.00; O -1.15 1.59 0.50; O 0.55 -1.62 -1.23; O -1.78 -1.19 -0.10; H(H) 0.94 1.58 -1.11; N(X) 0.28 1.08 -1.85; N 1.94 -0.63 0.75; O -0.16 -1.46 1.79; N(Y) 1.85 2.03 0.20; H 1.26 2.37 0.96; O 2.74 0.11 -1.93; Si 1.60 0.67 -2.94; H 2.06 2.90 -0.30; Hf 3.47 0.77 0.87; Si 0.00 2.62 -2.72; O 2.57 1.02 2.73; O 0.34 3.86 -1.73; N 1.60 2.35 -3.45; N -1.58 2.70 -3.28", "rates": {"25 °C": {"log10_prefactor_per_s": 13.9, "log10_rate_once_there_per_s": -5.9, "log10_rate_at_1_bar_per_s": -5.9, "its_range_over_the_methods": [-5.9, -5.5], "free_energy_of_reaction_eV": -0.96}, "400 °C": {"log10_prefactor_per_s": 13.1, "log10_rate_once_there_per_s": 4.3, "log10_rate_at_1_bar_per_s": 4.3, "its_range_over_the_methods": [3.8, 4.3], "free_energy_of_reaction_eV": -0.32}, "900 °C": {"log10_prefactor_per_s": 12.8, "log10_rate_once_there_per_s": 7.8, "log10_rate_at_1_bar_per_s": 5.6, "its_range_over_the_methods": [4.2, 5.6], "free_energy_of_reaction_eV": 0.48}}}, "doubts": ["Some of these results are doubtful; see the notes after them."], "notes_on_the_results": {"doubts": ["The path's own end is only 0.03 eV under its top, so the way on to the products' lowest form may pass higher."]}}, {"cell": 3, "atoms_M_and_X": [2, 36], "chosen_for": "being typical", "outcome": "The path has 2 saddles. The barrier counts from another minimum of the molecule's, which lies 0.65 eV under the path's start. The molecule rests on another atom than M, and the barrier includes its move from there, where it may split more easily.", "over_the_free_gas_and_the_bare_film_eV": {"before the top": {"r²SCAN+rVV10": -0.4, "r²SCAN": -0.06, "rev-vdW-DF2": -0.23, "PBE0-D3(BJ)": -0.39}, "top": {"r²SCAN+rVV10": 1.85, "r²SCAN": 2.16, "rev-vdW-DF2": 2.19, "PBE0-D3(BJ)": 1.74}, "products": {"r²SCAN+rVV10": 0.66, "r²SCAN": 0.97, "rev-vdW-DF2": 1.0, "PBE0-D3(BJ)": 0.56}}, "barrier_eV": {"r²SCAN+rVV10": 2.25, "r²SCAN": 2.22, "rev-vdW-DF2": 2.42, "PBE0-D3(BJ)": 2.13}, "r²SCAN+rVV10": {"zero-point_energies_to_add_eV": {"before the top": 0.16, "top": 0.09, "products": 0.06}, "top's_imaginary_wavenumber_with_the_rest_of_the_film_held_per_cm": 624, "each_step's_start,_saddle_and_end_over_the_path's_start,_at_the_search's_settings,_eV": [[0.0, 0.48, -0.26], [-0.26, 1.62, 0.42]], "bare_film": {"M's_neighbours_Å": "O 1.93, O 1.95, N 2.15, O 2.22, O 2.35, N 2.38", "X's_neighbours_Å": "Si 1.72, Si 1.74, Hf 2.26, Hf 2.38", "angles_at_X_from_M_degrees": [94, 96, 141], "distances_Å": {"M–X": 2.38}, "Bader_charges": {"M": 2.6, "X": -2.18}, "gap_at_Γ_eV": {"r²SCAN+rVV10": 3.23, "PBE0-D3(BJ)": 4.96}}, "before the top": {"distances_Å": {"M–X": 2.38, "M–Y": 4.5, "Y–H": 1.02, "X–H": 4.24}, "Bader_charges": {"M": 2.6, "X": -2.18, "Y": -1.35, "H": 0.47}, "Y's_neighbours_Å": "H 1.02, H 1.02, H 1.04, Hf 2.24", "other_bonds_changed": {"made": {"Hf–N(Y)": 1}}, "gap_at_Γ_eV": {"r²SCAN+rVV10": 3.3, "PBE0-D3(BJ)": 5.05}}, "top": {"distances_Å": {"M–X": 3.42, "M–Y": 2.27, "Y–H": 2.12, "X–H": 1.02}, "Bader_charges": {"M": 2.61, "X": -1.96, "Y": -1.44, "H": 0.38}, "other_bonds_changed": {"made": {"Hf–N(Y)": 1, "Hf–N(X)": 1, "Hf–O": 1}, "parted": {"Hf–N": 1}}, "gap_at_Γ_eV": {"r²SCAN+rVV10": 3.15, "PBE0-D3(BJ)": 4.89}}, "products": {"distances_Å": {"M–X": 3.46, "M–Y": 2.25, "Y–H": 3.42, "X–H": 1.1}, "Bader_charges": {"M": 2.61, "X": -2.11, "Y": -1.43, "H": 0.52}, "Y's_neighbours_Å": "H 1.03, H 1.03, Hf 2.25, Hf 2.34", "other_bonds_changed": {"made": {"Hf–N(Y)": 1, "Hf–O": 1}, "parted": {"Hf–N": 1}}, "gap_at_Γ_eV": {"r²SCAN+rVV10": 3.21, "PBE0-D3(BJ)": 4.95}}, "atoms_about_M_at_the_top_Å": "Hf(M) 0.00 0.00 0.00; O -0.04 1.48 -1.25; O 1.75 0.61 0.62; O -0.84 0.98 1.69; N -2.07 -0.71 -0.19; N(Y) 0.94 -1.97 0.65; O 0.29 -1.02 -2.21; H 1.92 -1.76 0.44; H 0.96 -1.81 1.67; Si -2.30 -2.43 -0.19; H(H) -0.58 -3.31 0.01; N(X) -0.94 -3.15 -0.93; Si 0.12 -2.68 -2.20; O -2.14 -2.80 1.42; O 1.66 -3.09 -1.77; Hf 1.25 -4.31 0.04; N -3.60 -3.06 -0.99; N -0.71 -3.24 -3.52; O 2.51 -3.91 1.65; N 0.32 -4.93 1.98; Hf -2.61 -3.99 -2.68; O 0.06 -5.52 -0.84", "rates": {"25 °C": {"log10_prefactor_per_s": 14.0, "log10_rate_once_there_per_s": -24.0, "log10_rate_at_1_bar_per_s": -27.7, "its_range_over_the_methods": [-33.5, -26.0], "free_energy_of_reaction_eV": 1.19}, "400 °C": {"log10_prefactor_per_s": 13.6, "log10_rate_once_there_per_s": -3.2, "log10_rate_at_1_bar_per_s": -9.7, "its_range_over_the_methods": [-12.3, -8.9], "free_energy_of_reaction_eV": 1.84}, "900 °C": {"log10_prefactor_per_s": 13.6, "log10_rate_once_there_per_s": 3.9, "log10_rate_at_1_bar_per_s": -3.4, "its_range_over_the_methods": [-4.9, -3.0], "free_energy_of_reaction_eV": 2.66}}}}, {"cell": 3, "atoms_M_and_X": [6, 25], "chosen_for": "being typical", "outcome": "The path has one saddle. The barrier counts from another minimum of the molecule's, which lies 1.75 eV under the path's start. That minimum was found close by in another search, which may not be among these runs. The molecule rests on another atom than M, and the barrier includes its move from there, where it may split more easily. The products' lowest form is 1.05 eV under the path's own end.", "over_the_free_gas_and_the_bare_film_eV": {"before the top": {"r²SCAN+rVV10": -0.03, "r²SCAN": 0.32, "rev-vdW-DF2": 0.16, "PBE0-D3(BJ)": -0.03}, "top": {"r²SCAN+rVV10": 1.85, "r²SCAN": 2.16, "rev-vdW-DF2": 2.07, "PBE0-D3(BJ)": 1.76}, "products": {"r²SCAN+rVV10": 0.21, "r²SCAN": 0.53, "rev-vdW-DF2": 0.49, "PBE0-D3(BJ)": 0.08}}, "barrier_eV": {"r²SCAN+rVV10": 1.87, "r²SCAN": 1.85, "rev-vdW-DF2": 1.91, "PBE0-D3(BJ)": 1.79}, "r²SCAN+rVV10": {"zero-point_energies_to_add_eV": {"before the top": 0.15, "top": 0.02, "products": 0.12}, "top's_imaginary_wavenumber_with_the_rest_of_the_film_held_per_cm": 722, "bare_film": {"M's_neighbours_Å": "O 2.07, O 2.08, O 2.12, O 2.20, O 2.24, N 2.33, O 2.37", "X's_neighbours_Å": "Si 1.72, Hf 2.16, Hf 2.17, Hf 2.33", "angles_at_X_from_M_degrees": [90, 101, 114], "distances_Å": {"M–X": 2.33}, "Bader_charges": {"M": 2.65, "X": -1.97}, "gap_at_Γ_eV": {"r²SCAN+rVV10": 3.23, "PBE0-D3(BJ)": 4.96}}, "before the top": {"distances_Å": {"M–X": 2.33, "M–Y": 3.46, "Y–H": 1.01, "X–H": 2.9}, "Bader_charges": {"M": 2.65, "X": -1.97, "Y": -1.25, "H": 0.41}, "Y's_neighbours_Å": "H 1.01, H 1.02, H 1.02, Hf 2.37", "other_bonds_changed": {"made": {"Hf–N(Y)": 1}}, "gap_at_Γ_eV": {"r²SCAN+rVV10": 3.14, "PBE0-D3(BJ)": 4.88}}, "top": {"distances_Å": {"M–X": 3.57, "M–Y": 2.08, "Y–H": 1.25, "X–H": 1.3}, "Bader_charges": {"M": 2.62, "X": -1.9, "Y": -1.4, "H": 0.44}, "other_bonds_changed": {"made": {"Hf–N(Y)": 1}, "parted": {"Hf(M)–O": 1, "Hf–O": 1}}, "gap_at_Γ_eV": {"r²SCAN+rVV10": 3.29, "PBE0-D3(BJ)": 5.0}}, "products": {"distances_Å": {"M–X": 3.57, "M–Y": 2.06, "Y–H": 3.7, "X–H": 1.03}, "Bader_charges": {"M": 2.6, "X": -1.79, "Y": -1.39, "H": 0.42}, "Y's_neighbours_Å": "H 1.02, H 1.04, Hf 2.06, Hf 2.29", "other_bonds_changed": {"made": {"Hf–N(Y)": 1}, "parted": {"Hf(M)–O": 1, "Hf–O": 1}}, "gap_at_Γ_eV": {"r²SCAN+rVV10": 3.42, "PBE0-D3(BJ)": 5.15}}, "atoms_about_M_at_the_top_Å": "Hf(M) 0.00 0.00 0.00; O 0.17 0.75 1.90; N(Y) 1.85 0.33 -0.90; O 0.25 2.06 -0.20; O -0.64 0.68 -1.87; O 1.35 -1.47 0.92; O -0.29 -1.98 -1.05; H 2.41 0.76 -0.14; H(H) 2.05 -0.85 -1.27; H 1.88 0.94 -1.71; O -2.54 0.27 1.19; O 3.06 0.50 1.34; Si 1.08 -3.02 -1.54; N(X) 2.44 -2.03 -1.63; Hf 3.76 -1.26 0.00; N 1.53 1.07 -3.65; N 1.17 -4.06 -0.17; Hf 2.84 -0.95 -3.42; O 4.15 -0.24 -1.92; O 1.16 -1.56 -4.19; O 0.65 -3.82 -2.85", "rates": {"25 °C": {"log10_prefactor_per_s": 14.7, "log10_rate_once_there_per_s": -16.9, "log10_rate_at_1_bar_per_s": -26.8, "its_range_over_the_methods": [-32.1, -25.3], "free_energy_of_reaction_eV": 0.8}, "400 °C": {"log10_prefactor_per_s": 13.5, "log10_rate_once_there_per_s": -0.6, "log10_rate_at_1_bar_per_s": -9.6, "its_range_over_the_methods": [-12.0, -9.0], "free_energy_of_reaction_eV": 1.47}, "900 °C": {"log10_prefactor_per_s": 13.0, "log10_rate_once_there_per_s": 5.0, "log10_rate_at_1_bar_per_s": -3.6, "its_range_over_the_methods": [-4.9, -3.2], "free_energy_of_reaction_eV": 2.33}}}, "doubts": ["Some of these results are doubtful; see the notes after them."], "notes_on_the_results": {"doubts": ["With the gas taken from the path's start, the film relaxes to a form 0.94 eV over its first, so energies over the bare film may be too high by as much, and the barrier off by as much."]}}], "run_times": ["r²SCAN+rVV10 relaxation of the film alone, in VASP, 3 runs (110 atoms): 228 to 423 s each on 16 vCPUs (AMD EPYC, Intel Xeon).", "a search for the reaction's paths with the learned potential PET-MAD and D3(BJ), 3 runs (114 atoms): 4,250 to 5,432 s each on 8 vCPUs (AMD EPYC).", "r²SCAN+rVV10 search for the saddle and its two sides, in VASP, with the learned potential PET-MAD choosing the steps, 5 runs (114 atoms): 1,647 to 3,492 s each on 16 vCPUs (AMD EPYC, Intel Xeon).", "r²SCAN+rVV10 relaxation of the products, in VASP, with the learned potential PET-MAD choosing the steps, 5 runs (114 atoms): 262 to 405 s each on 16 vCPUs (AMD EPYC, Intel Xeon).", "r²SCAN+rVV10 relaxation of the film once the gas is taken out, in VASP, with the learned potential PET-MAD choosing the steps, 6 runs (110 atoms): 274 to 916 s each on 16 vCPUs (AMD EPYC, Intel Xeon).", "a search for the molecule's other poses with the learned potential PET-MAD and D3(BJ), 5 runs (114 atoms): 93 to 139 s each on 4 vCPUs (AMD EPYC, Intel Xeon).", "single points in r²SCAN+rVV10, then rev-vdW-DF2, then r²SCAN, then PBE0-D3(BJ), in VASP, 19 runs (4 to 114 atoms): 165 to 4,325 s each on 16 vCPUs (AMD EPYC, Intel Xeon).", "r²SCAN+rVV10 vibrations of the reacting atoms, by finite differences, in VASP, 20 runs (110 to 114 atoms): 787 to 3,475 s each on 16 vCPUs (AMD EPYC, Intel Xeon).", "r²SCAN+rVV10 single points with no spin, opposed spins and as a triplet, in VASP, 10 runs (114 atoms): 621 to 3,655 s each on 16 vCPUs (AMD EPYC).", "r²SCAN+rVV10 relaxation of the intact molecule, in VASP, with the learned potential PET-MAD choosing the steps (114 atoms): 148 s on 16 vCPUs (AMD EPYC).", "r²SCAN+rVV10 relaxation and vibrations of the free gas, in VASP (4 atoms): 650 s on 16 vCPUs (Intel Xeon)."]}